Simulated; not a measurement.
{"material": "amorphous Zr₀.₇P₀.₃O₁.₃₁N₀.₅₆ on monolayer WSe₂", "family": "amorphous insulators on monolayer channels", "design": {"channel": "WSe2", "host": "Zr", "guest": "P", "share": 0.3, "nitrogen": 0.3}, "what": "one periodic stack of amorphous Zr₀.₇P₀.₃O₁.₃₁N₀.₅₆ and monolayer WSe₂, with two interfaces", "formula": "W12Zr30H8N25O59P13Se24", "method": "A stack is periodic, with one perfect trigonal prismatic sheet of 12 formula units between the two faces of a film of the insulator. The film was melted and quenched alone by the learned potential PET-MAD, with every mass set to 25 u, and four hydrogens on each face, which extra anions balance (two H₂O in an oxide). Restraints kept it within 21 Å, the anions apart, and each hydrogen on an anion near its face. That potential, with D3's dispersion, laid the sheet on the film and set the stack's height. Then r²SCAN+rVV10 relaxed its atoms for up to about eight steps at Γ, and r²SCAN at one other k-point lined up the sheet and the film's middle by the potentials at their atoms. The insulator's edges are medians over 6 cells of the glass alone, which PET-MAD quenched and r²SCAN relaxed. They are from PBE0 with 1/ε∞ of exact exchange, in one snapshot of PET-MAD's zero-point and 300 K vibrations. The sheet is cut from the 2H crystal, as r²SCAN+rVV10 relaxes that. Its edges are the free sheet's in HSE06, each moved as spin–orbit coupling moves r²SCAN's. The code is our DFT code, but for the crystal, the spin–orbit shifts and the glass's ε∞, which are VASP's.", "check_against_measurements": {"summary": "This method failed its check, against 20 barriers for holes by photoemission on MoS₂ and WS₂ of one or more layers. A change of insulator was 1.31 eV off (root mean square), where 0.5 was allowed and predicting no change gives 1.28. The values were 1.0 eV off, and the worst, one each of TiO₂ and ZnO, 2.5 eV. Three changes of channel on silica were 0.95 eV off, against 0.57. Six conduction edges by internal photoemission were from 0.4 eV too low to 1.4 eV too high. These figures are from before hydrogen was tethered to the anions in the melt. The channel's gap, which the barrier for electrons subtracts, is unchecked, as are the density, the permittivity and the bonds.", "properties": {}}, "caveats": ["The barriers rest on the dipoles of the film's faces, which the potential and the assumed amount of hydrogen set, and the standard errors leave that out. The potential feels no long-range field, and nothing keeps a film unpolarised. So a stack's barriers are for the film's middle, between faces whose own can differ by 2 eV. An insulator that is grown on a sheet may meet it quite differently, and its screening of the sheet's gap isn't included.", "A stack has a gap if r²SCAN gives it over 0.3 eV at its one k-point. The others are averaged in, and the mean is unsound if they are the majority.", "By our own rule, a cell is partly crystallised if its cations' strongest Bragg peak is over half a perfect crystal's. Glassy ones have 0.15 to 0.4 of it, and some lie between.", "The hybrid's gaps of these glasses can miss those of real films by about 2 eV either way. Silica's is 9.9 eV against a measured 8.9 (Afanas'ev and Stesmans, 2000).", "The quick quench leaves defects in some films, such as molecules of water, or silicon with under four anions."], "this_stack": {"electron_barrier_ev": 0.729, "hole_barrier_ev": 1.991, "r2scan_gap_at_one_k_point_ev": 1.878}, "mean_of_all_stacks": {"electron_barrier_ev": 0.914, "hole_barrier_ev": 1.806, "percent_with_a_gap": 75.0}, "partly_crystallised": false, "strongest_bragg_peak_of_the_cations": 0.163, "closest_pair_across_without_hydrogen": {"atoms": "Se–O", "angstrom": 3.01}, "hydrogens_on_no_anion": 0, "oxygens_with_two_or_more_hydrogens": 0, "quench_ps": 14.7, "structure_from_learned_potential": {"lattice_angstrom": [[11.424, 0.0, 0.0], [-5.712, 9.894, 0.0], [0.0, 0.0, 24.981]], "sites_fractional": [["W", 0.1589, 0.6502, 0.0533], ["Se", 0.8269, 0.317, 0.9863], ["Se", 0.8252, 0.3167, 0.1189], ["W", 0.3258, 0.9829, 0.0535], ["Se", 0.9933, 0.6505, 0.986], ["Se", 0.9928, 0.6497, 0.1199], ["W", 0.1602, 0.1496, 0.054], ["Se", 0.8257, 0.8153, 0.9865], ["Se", 0.8256, 0.8161, 0.1199], ["W", 0.3267, 0.4832, 0.0537], ["Se", 0.993, 0.149, 0.9879], ["Se", 0.9914, 0.1493, 0.1196], ["W", 0.4912, 0.8152, 0.0527], ["Se", 0.1605, 0.4838, 0.9873], ["Se", 0.1594, 0.4838, 0.12], ["W", 0.4927, 0.3165, 0.0535], ["Se", 0.1593, 0.9832, 0.9871], ["Se", 0.159, 0.9821, 0.1203], ["W", 0.6592, 0.6493, 0.0534], ["Se", 0.3258, 0.3162, 0.9872], ["Se", 0.3266, 0.3168, 0.1206], ["W", 0.8249, 0.9814, 0.0528], ["Se", 0.4927, 0.6493, 0.9869], ["Se", 0.4927, 0.6502, 0.12], ["W", 0.6589, 0.1499, 0.0525], ["Se", 0.3251, 0.8165, 0.9865], ["Se", 0.3258, 0.816, 0.1199], ["W", 0.8266, 0.4842, 0.053], ["Se", 0.4921, 0.1497, 0.9865], ["Se", 0.4935, 0.1499, 0.1197], ["W", 0.9925, 0.8158, 0.0533], ["Se", 0.659, 0.483, 0.9866], ["Se", 0.6599, 0.4831, 0.1201], ["W", 0.9928, 0.3174, 0.0535], ["Se", 0.6588, 0.9824, 0.9859], ["Se", 0.6573, 0.9813, 0.1179], ["O", 0.2003, 0.9531, 0.7454], ["O", 0.6132, 0.6741, 0.6729], ["O", 0.3539, 0.8421, 0.6708], ["O", 0.6216, 0.5889, 0.4368], ["N", 0.5708, 0.479, 0.2789], ["O", 0.2037, 0.4998, 0.469], ["O", 0.4415, 0.9854, 0.3674], ["P", 0.0991, 0.8015, 0.7523], ["P", 0.2007, 0.6522, 0.82], ["O", 0.0877, 0.5422, 0.858], ["Zr", 0.6949, 0.6894, 0.5948], ["O", 0.0227, 0.6733, 0.4871], ["O", 0.715, 0.2627, 0.701], ["O", 0.3124, 0.0075, 0.4724], ["Zr", 0.2866, 0.4674, 0.4049], ["O", 0.0606, 0.4684, 0.6728], ["P", 0.6198, 0.9553, 0.8151], ["Zr", 0.0685, 0.5249, 0.5114], ["O", 0.5009, 0.8196, 0.5799], ["O", 0.6019, 0.3562, 0.7653], ["O", 0.4531, 0.7141, 0.2844], ["Zr", 0.1952, 0.6619, 0.6347], ["N", 0.1476, 0.0619, 0.3794], ["O", 0.9516, 0.1007, 0.332], ["Zr", 0.4788, 0.9914, 0.4515], ["O", 0.5164, 0.5069, 0.5803], ["O", 0.8157, 0.7091, 0.5261], ["O", 0.1537, 0.7827, 0.3898], ["O", 0.6961, 0.4423, 0.477], ["P", 0.9694, 0.2201, 0.5743], ["Zr", 0.5044, 0.7996, 0.6808], ["Zr", 0.2895, 0.9794, 0.6683], ["O", 0.1668, 0.0643, 0.6453], ["Zr", 0.0103, 0.7573, 0.564], ["P", 0.6514, 0.0898, 0.2595], ["Zr", 0.6386, 0.1753, 0.3617], ["N", 0.6645, 0.9762, 0.6532], ["O", 0.8928, 0.5674, 0.3785], ["N", 0.0701, 0.9503, 0.5168], ["Zr", 0.8833, 0.9144, 0.4973], ["O", 0.0672, 0.2994, 0.8698], ["Zr", 0.8751, 0.4158, 0.6369], ["P", 0.5611, 0.6854, 0.4474], ["O", 0.3268, 0.6053, 0.6665], ["N", 0.5707, 0.9102, 0.7518], ["O", 0.946, 0.9791, 0.838], ["Zr", 0.8436, 0.6179, 0.4448], ["Zr", 0.7459, 0.0833, 0.7197], ["N", 0.2721, 0.252, 0.5758], ["Zr", 0.2015, 0.4386, 0.7176], ["N", 0.0253, 0.1729, 0.6221], ["O", 0.7207, 0.7918, 0.3383], ["Zr", 0.7572, 0.9605, 0.3726], ["N", 0.3682, 0.2144, 0.2842], ["N", 0.1349, 0.7379, 0.8001], ["O", 0.7772, 0.1367, 0.2206], ["Zr", 0.269, 0.0521, 0.5479], ["Zr", 0.1291, 0.9135, 0.4307], ["N", 0.2543, 0.5836, 0.7779], ["O", 0.8595, 0.9981, 0.7411], ["O", 0.5816, 0.2031, 0.4384], ["O", 0.8388, 0.2814, 0.37], ["O", 0.897, 0.1029, 0.5309], ["O", 0.3336, 0.7323, 0.8541], ["O", 0.5142, 0.9792, 0.847], ["Zr", 0.3086, 0.4384, 0.5329], ["O", 0.9452, 0.6357, 0.268], ["P", 0.0498, 0.1174, 0.3816], ["O", 0.3971, 0.506, 0.8741], ["O", 0.6873, 0.8318, 0.4493], ["O", 0.918, 0.8174, 0.4306], ["Zr", 0.498, 0.3237, 0.5932], ["N", 0.4054, 0.4235, 0.352], ["P", 0.4706, 0.3552, 0.3167], ["O", 0.4045, 0.4894, 0.7519], ["Zr", 0.7062, 0.2834, 0.5146], ["O", 0.6534, 0.2199, 0.276], ["O", 0.7021, 0.3738, 0.5853], ["O", 0.4773, 0.2511, 0.5178], ["O", 0.8293, 0.5395, 0.69], ["P", 0.9243, 0.6964, 0.6866], ["O", 0.4114, 0.1219, 0.6124], ["N", 0.3481, 0.3758, 0.4642], ["Zr", 0.4162, 0.8618, 0.3007], ["O", 0.0854, 0.3491, 0.5477], ["O", 0.934, 0.054, 0.4258], ["O", 0.1377, 0.5046, 0.3602], ["Zr", 0.4511, 0.6391, 0.8167], ["N", 0.6649, 0.021, 0.3125], ["Zr", 0.6955, 0.0128, 0.5757], ["O", 0.466, 0.1235, 0.7175], ["Zr", 0.9553, 0.1529, 0.8137], ["N", 0.2704, 0.6172, 0.5596], ["O", 0.6598, 0.0356, 0.416], ["N", 0.0868, 0.7379, 0.6895], ["N", 0.882, 0.7409, 0.6321], ["P", 0.9062, 0.4997, 0.2399], ["P", 0.1762, 0.1999, 0.6299], ["P", 0.4102, 0.727, 0.5341], ["O", 0.5416, 0.3058, 0.3588], ["O", 0.3937, 0.8133, 0.4905], ["O", 0.5149, 0.9883, 0.2333], ["Zr", 0.5776, 0.518, 0.7289], ["N", 0.634, 0.8303, 0.8368], ["O", 0.6499, 0.6399, 0.7895], ["O", 0.2279, 0.7682, 0.2876], ["O", 0.5561, 0.3534, 0.6741], ["Zr", 0.5434, 0.6344, 0.3228], ["N", 0.9351, 0.7666, 0.7467], ["O", 0.0395, 0.2781, 0.7535], ["O", 0.892, 0.3759, 0.4875], ["N", 0.4856, 0.6521, 0.5058], ["Zr", 0.0691, 0.6381, 0.335], ["Zr", 0.8129, 0.8443, 0.7901], ["P", 0.5833, 0.2663, 0.7172], ["O", 0.2493, 0.3069, 0.6744], ["O", 0.1158, 0.2745, 0.3853], ["O", 0.5974, 0.0718, 0.523], ["N", 0.2057, 0.8699, 0.5906], ["Zr", 0.5086, 0.3559, 0.4432], ["N", 0.4641, 0.6682, 0.3982], ["N", 0.8412, 0.2373, 0.592], ["N", 0.755, 0.1024, 0.8095], ["N", 0.9848, 0.4386, 0.2705], ["Zr", 0.9951, 0.3239, 0.3305], ["N", 0.0057, 0.5701, 0.5874], ["O", 0.7473, 0.8683, 0.5626], ["H", 0.6384, 0.4723, 0.2548], ["H", 0.7866, 0.0622, 0.2075], ["H", 0.3337, 0.2279, 0.2489], ["H", 0.2918, 0.1453, 0.3078], ["H", 0.4305, 0.8897, 0.8528], ["H", 0.3052, 0.4315, 0.8746], ["H", 0.089, 0.4563, 0.8609], ["H", 0.0463, 0.2787, 0.9071]]}, "structure_after_r2scan": {"lattice_angstrom": [[11.424, 0.0, 0.0], [-5.712, 9.894, 0.0], [0.0, 0.0, 24.981]], "sites_fractional": [["W", 0.1797, 0.6405, 0.0449], ["Se", 0.8468, 0.3075, 0.9774], ["Se", 0.8467, 0.3075, 0.1113], ["W", 0.3465, 0.9732, 0.0451], ["Se", 0.0131, 0.641, 0.978], ["Se", 0.0133, 0.6399, 0.1118], ["W", 0.1806, 0.1398, 0.0455], ["Se", 0.8461, 0.8057, 0.9778], ["Se", 0.8463, 0.8068, 0.1121], ["W", 0.3468, 0.4732, 0.0454], ["Se", 0.0137, 0.139, 0.979], ["Se", 0.0121, 0.1395, 0.1117], ["W", 0.5114, 0.8054, 0.0448], ["Se", 0.1809, 0.4739, 0.9788], ["Se", 0.1794, 0.4736, 0.1121], ["W", 0.5128, 0.3064, 0.0451], ["Se", 0.1799, 0.9733, 0.9782], ["Se", 0.1799, 0.9728, 0.1122], ["W", 0.6799, 0.6403, 0.0453], ["Se", 0.3461, 0.3064, 0.9783], ["Se", 0.3468, 0.3067, 0.1124], ["W", 0.8457, 0.9718, 0.0446], ["Se", 0.5137, 0.64, 0.9785], ["Se", 0.513, 0.6401, 0.1123], ["W", 0.68, 0.1407, 0.0445], ["Se", 0.3458, 0.8068, 0.9779], ["Se", 0.3459, 0.8064, 0.1121], ["W", 0.8466, 0.4737, 0.0448], ["Se", 0.5128, 0.1403, 0.978], ["Se", 0.5135, 0.1401, 0.1119], ["W", 0.0128, 0.8068, 0.0451], ["Se", 0.6794, 0.4735, 0.9782], ["Se", 0.6798, 0.4732, 0.1119], ["W", 0.0128, 0.3071, 0.045], ["Se", 0.679, 0.9725, 0.9777], ["Se", 0.6785, 0.9716, 0.1104], ["O", 0.2071, 0.9473, 0.7501], ["O", 0.6101, 0.6795, 0.6744], ["O", 0.3519, 0.8389, 0.6762], ["O", 0.6184, 0.596, 0.4395], ["N", 0.5595, 0.4792, 0.2822], ["O", 0.19, 0.4887, 0.4754], ["O", 0.435, 0.9789, 0.3693], ["P", 0.093, 0.8001, 0.7531], ["P", 0.1817, 0.6472, 0.8219], ["O", 0.0853, 0.5463, 0.8661], ["Zr", 0.6881, 0.6911, 0.5935], ["O", 0.0131, 0.6694, 0.4893], ["O", 0.7171, 0.2745, 0.7032], ["O", 0.3075, 0.0061, 0.475], ["Zr", 0.2803, 0.4725, 0.4108], ["O", 0.0554, 0.4748, 0.6753], ["P", 0.6094, 0.9852, 0.8081], ["Zr", 0.0572, 0.521, 0.5165], ["O", 0.4993, 0.8162, 0.5873], ["O", 0.5966, 0.3595, 0.7684], ["O", 0.447, 0.7059, 0.2893], ["Zr", 0.1908, 0.6646, 0.6374], ["N", 0.1456, 0.0688, 0.3835], ["O", 0.9479, 0.1046, 0.3359], ["Zr", 0.4715, 0.9877, 0.4518], ["O", 0.5094, 0.5063, 0.5851], ["O", 0.8105, 0.713, 0.5279], ["O", 0.1489, 0.7873, 0.392], ["O", 0.6884, 0.441, 0.4717], ["P", 0.9693, 0.2217, 0.5877], ["Zr", 0.5035, 0.7933, 0.6809], ["Zr", 0.2934, 0.9815, 0.6716], ["O", 0.1694, 0.0641, 0.6543], ["Zr", 0.008, 0.7612, 0.5662], ["P", 0.6454, 0.0849, 0.2601], ["Zr", 0.6327, 0.1749, 0.3621], ["N", 0.6554, 0.9847, 0.6604], ["O", 0.8863, 0.5752, 0.3802], ["N", 0.0668, 0.9546, 0.5207], ["Zr", 0.8822, 0.9254, 0.5011], ["O", 0.0658, 0.3016, 0.8634], ["Zr", 0.866, 0.4236, 0.6398], ["P", 0.5582, 0.6918, 0.4513], ["O", 0.321, 0.602, 0.6675], ["N", 0.5512, 0.863, 0.7639], ["O", 0.9196, 0.9831, 0.8409], ["Zr", 0.8369, 0.6249, 0.4463], ["Zr", 0.8, 0.1288, 0.7048], ["N", 0.2669, 0.2504, 0.5825], ["Zr", 0.1919, 0.4391, 0.7173], ["N", 0.0234, 0.1674, 0.634], ["O", 0.7191, 0.7951, 0.3438], ["Zr", 0.7554, 0.9666, 0.3758], ["N", 0.3521, 0.2232, 0.286], ["N", 0.1023, 0.7182, 0.8009], ["O", 0.7686, 0.1342, 0.2208], ["Zr", 0.2668, 0.0533, 0.5502], ["Zr", 0.1251, 0.9175, 0.4332], ["N", 0.2275, 0.5679, 0.7813], ["O", 0.8526, 0.0012, 0.7409], ["O", 0.5659, 0.1977, 0.4389], ["O", 0.832, 0.284, 0.3725], ["O", 0.8969, 0.1143, 0.5413], ["O", 0.3241, 0.7443, 0.8477], ["O", 0.5056, 0.0005, 0.8433], ["Zr", 0.3019, 0.4381, 0.5395], ["O", 0.9408, 0.6405, 0.2706], ["P", 0.0477, 0.1243, 0.3852], ["O", 0.3905, 0.5177, 0.872], ["O", 0.6837, 0.838, 0.4534], ["O", 0.9155, 0.8266, 0.4343], ["Zr", 0.4934, 0.323, 0.5961], ["N", 0.4129, 0.426, 0.3625], ["P", 0.4626, 0.3548, 0.3198], ["O", 0.4017, 0.5038, 0.7507], ["Zr", 0.6876, 0.2835, 0.5117], ["O", 0.6401, 0.2114, 0.277], ["O", 0.698, 0.3727, 0.5854], ["O", 0.4726, 0.2547, 0.52], ["O", 0.8189, 0.5492, 0.6922], ["P", 0.9196, 0.7048, 0.6863], ["O", 0.4103, 0.1225, 0.615], ["N", 0.3426, 0.3801, 0.4699], ["Zr", 0.4129, 0.8564, 0.3023], ["O", 0.0818, 0.3549, 0.5624], ["O", 0.9337, 0.0649, 0.4304], ["O", 0.1307, 0.5084, 0.3648], ["Zr", 0.433, 0.6471, 0.8121], ["N", 0.6613, 0.02, 0.3145], ["Zr", 0.6915, 0.0197, 0.5809], ["O", 0.4697, 0.1245, 0.7212], ["Zr", 0.9373, 0.1554, 0.8121], ["N", 0.2666, 0.6201, 0.5627], ["O", 0.6565, 0.0395, 0.4184], ["N", 0.0793, 0.7395, 0.6904], ["N", 0.8778, 0.7478, 0.6319], ["P", 0.9051, 0.5075, 0.2408], ["P", 0.1768, 0.1976, 0.6379], ["P", 0.4086, 0.7286, 0.5392], ["O", 0.5331, 0.2986, 0.3583], ["O", 0.3988, 0.8201, 0.4969], ["O", 0.51, 0.9779, 0.2348], ["Zr", 0.5737, 0.5211, 0.7309], ["N", 0.62, 0.8496, 0.8204], ["O", 0.6491, 0.649, 0.7897], ["O", 0.2235, 0.7634, 0.2903], ["O", 0.5516, 0.3536, 0.6769], ["Zr", 0.5446, 0.6365, 0.3287], ["N", 0.9359, 0.7813, 0.7455], ["O", 0.008, 0.268, 0.746], ["O", 0.8817, 0.3658, 0.4975], ["N", 0.4863, 0.6557, 0.5112], ["Zr", 0.0634, 0.6408, 0.3374], ["Zr", 0.8123, 0.8472, 0.7873], ["P", 0.5823, 0.2698, 0.7205], ["O", 0.2508, 0.3058, 0.6822], ["O", 0.1161, 0.2816, 0.3866], ["O", 0.5983, 0.0772, 0.5261], ["N", 0.2049, 0.8718, 0.5927], ["Zr", 0.4964, 0.3594, 0.4408], ["N", 0.4576, 0.6728, 0.4033], ["N", 0.8426, 0.2305, 0.6139], ["N", 0.7422, 0.1239, 0.7957], ["N", 0.9736, 0.439, 0.2738], ["Zr", 0.9895, 0.327, 0.333], ["N", 0.001, 0.5756, 0.5903], ["O", 0.7432, 0.8755, 0.5654], ["H", 0.6102, 0.4683, 0.2511], ["H", 0.7658, 0.0624, 0.1988], ["H", 0.3248, 0.2384, 0.2493], ["H", 0.278, 0.145, 0.3073], ["H", 0.4234, 0.9085, 0.8488], ["H", 0.3029, 0.4355, 0.8747], ["H", 0.0864, 0.4603, 0.8668], ["H", 0.0737, 0.2797, 0.9004]]}, "definitions": "The barrier for holes is the channel's valence edge less the insulator's, and that for electrons is the insulator's conduction edge less the channel's. By our own rule, the glass's valence edge passes over one filled level for every 20 anions, which in oxides usually puts it 0.2 to 0.7 eV under the highest, and with nitrogen can put it further. Its conduction edge passes over up to as many empty levels that are spread over fewer than ten atoms.", "run_times": ["r²SCAN and HSE06 on the channel in our DFT code, 2 runs (3 to 12 atoms): 24 to 45 s each on 16 vCPUs (AMD EPYC, Intel Xeon).", "melt, quench and vibrations of the glass with PET-MAD, 6 runs (106 atoms): 2,125 to 3,042 s each on 4 vCPUs (AMD EPYC).", "r²SCAN relaxation of the glass in our DFT code, 6 runs (106 atoms): 198 to 1,381 s each on 16 vCPUs (AMD EPYC, Intel Xeon).", "levels of the glass in our DFT code, once with HSE06 and twice with dielectric-dependent PBE0, 6 runs (106 atoms): 187 to 373 s each on 16 vCPUs (AMD EPYC).", "melt and quench of the film with PET-MAD, 16 runs (135 atoms): 894 to 3,313 s each on 4 vCPUs (AMD EPYC, Intel Xeon).", "relaxation of the sheet on the film with PET-MAD and D3, 16 runs (171 atoms): 545 to 846 s each on 4 vCPUs (AMD EPYC).", "r²SCAN+rVV10 relaxation of the stack in our DFT code, 16 runs (171 atoms): 83 to 213 s each on 16 vCPUs (AMD EPYC, Intel Xeon)."]}